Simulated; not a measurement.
{"formula": "WMoSe4", "space_group": "Cmm2", "property": "point defect", "of": {"defect": "Eu on W's site"}, "method": {"name": "HSE06 supercell at one k-point, with the atoms held where r²SCAN+rVV10 left them after a search in PBEsol, and corrected for its size", "program": "VASP 6.6.1, with our DFT code for the band gap and the permittivities, and pydefect 0.10.1 for the correction", "known_error": "Levels of a 4f shell weren't checked against measurement, but in r²SCAN Eu's lay 1.1 and 2.9 eV nearer the valence band, in two crystals, than an empirical model of spectra puts them."}, "notes": ["Charges from +1 to −3 were calculated, in a supercell of 48 atoms whose images lie 10.1 Å apart. There, at one mean-value k-point, away from Γ, VASP relaxed 15 defect structures with PBEsol, and then, with r²SCAN+rVV10, the best at each charge that the defect held. A relaxation stops, often at its first step in the second functional, once it is predicted to gain under 4 meV more in the first or 8 meV in the second, and that gain is counted. One that runs out of steps may have up to 50 meV left. The size correction (after Kumagai and Oba) uses a static permittivity of 6.2 to 15.4 by axis.", "Each charge's spin was set by Hund's rule."], "caution": "Some of these results are doubtful; see the notes after them.", "structure": {"cell": {"a": 3.311, "b": 13.329, "c": 5.713}, "sites": [["W", "2a", 0, 0, 0], ["Mo", "2b", 0, 0.5, 0.4978], ["Se", "4e", 0, 0.1247, 0.3323], ["Se", "4e", 0, 0.3756, 0.8327]], "relaxed_in": "r²SCAN+rVV10", "starting_structure": "a calculated one from the Open Quantum Materials Database"}, "values": {"stable_charges": null, "transition_levels": null}, "ground_state": {"method": "r²SCAN+rVV10", "program": "our DFT code", "energy_above_hull_meV_per_atom": 6, "magnetic_order": "none"}, "notes_on_the_results": {"notes": ["VASP then ran HSE06 on five of the defect's structures and on the perfect cell, with the atoms held. Those are the states that were stable in r²SCAN or might become so, and the hybrid hasn't tested any other charge. The valence-band top is the perfect cell's highest level, moved by r²SCAN's step from its k-point to the true top, and the gap of 1.5 eV is HSE06's by our DFT code. These values leave out spin–orbit coupling, which narrows the ground state's gap by 0.04 eV.", "Its levels in HSE06 aren't settled, since not every run finished soundly.", "Counting from the valence-band top, the study from r²SCAN+rVV10's energies, in the same gap, has (0/−1) at 0.35 eV; (−1/−2) at 0.72 eV; (−2/−3) at 1.36 eV.", "These further numbers aren't settled. By HSE06's own states, at +1, 0, −1 and −2, (0/−1) lies 0.40 eV above the valence-band top, and (−1/−2) lies 0.74 eV below the conduction-band bottom.", "The remaining notes are on the crystal's structure and ground state.", "Another structure of this formula, one from the Materials Project in space group P-6m2, lies 5 meV per atom below the crystal.", "At its size, the gap in r²SCAN+rVV10 is typically 20 to 40% too narrow, by our tests, and can be under half the real one."]}, "run_times": {"this_property": ["Our DFT code, r²SCAN single point, 2 runs (6 atoms): 8 s (80 k-points) and 12 s (360 k-points) on 4 vCPUs (AMD EPYC).", "Our DFT code, r²SCAN single point with band energies, 4 runs (6 atoms): from 9 s (80 k-points, bands at 10 k-points) to 15 s (80 k-points, bands at 100 k-points) on 4 vCPUs (AMD EPYC), summing to 47 s.", "Our DFT code, HSE06 single point with band energies (6 atoms, 144 k-points, bands at 4 k-points): 81 s on 16 vCPUs (AMD EPYC).", "Our DFT code, r²SCAN DFPT Γ-point phonons, permittivity and Born charges with their ground state (6 atoms, 144 k-points, further k-points of its own for the field's response): 37 s on 16 vCPUs (AMD EPYC).", "pydefect, finite-size charge corrections, 19 runs: 2 to 3 s each on 4 vCPUs, summing to 42 s.", "Its runs, timed or not, include those on the perfect crystal, and the semilocal search for the defect's structures."]}}